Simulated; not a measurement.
{"property": "capture of carriers at a defect's level", "host": "β-Ga₂O₃", "formula": "Ga2O3", "space_group": "C2/m", "defect": "Li on a site of Ga next to Si on a site of Ga", "symbol": "Li_Ga–Si_Ga", "level": "(0/-1)", "lies_on": "site 1 of Ga's 2 kinds (4 O at a mean 1.84 Å in the crystal) and site 2 of Ga's 2 kinds (6 O at a mean 2.00 Å in the crystal)", "method": "Every value is calculated by DFT, and not measured, in our plane-wave PAW DFT code. Each is under its method's name: the screened hybrid HSE06; DD-r²SCAN, which is r²SCAN with a share of 1/ε∞ = 0.265 of unscreened exact exchange; the middle-range hybrid HISS; or plain r²SCAN, whose gap is too narrow. The cell has 170 sites, on r²SCAN's lattice, with one mean-value k-point and smooth cutoffs centred on 510 eV (HSE06 and HISS) and 540 eV (DD-r²SCAN and r²SCAN). Each charge's start came from a search of many sites, shapes and spins in r²SCAN and HSE06, on an earlier build. HSE06 relaxed those starts. To find two states that a downhill path joins, one charge's structure is then given the other charge and relaxed. Each method relaxed both states at those spins, and followed each along the line through the minima, with closed shells kept unpolarised. Lower electronic states were searched for at both minima's structures, and not at the other points. The points take a looser SCF tolerance than the default, which moved a test's energy by under 0.2 meV. Where the carrier leaves its orbital on the defect, the difference of the two curves is extended as a straight line. Levels have Kumagai and Oba's correction (Phys. Rev. B 89, 195205), and count from that method's own band edges. The ions beyond the cell are added, as a second vibration that a point charge displaces, to the relaxation energies, Huang–Rhys factors, light, barriers and cross-sections. Cross-sections follow Alkauskas, Yan and Van de Walle (Phys. Rev. B 90, 075202), on each method's anharmonic curves. All take HSE06's electron–phonon coupling with the bands within 26 meV of the edge, uncorrected for the cell's charge, and a point charge's Sommerfeld factor at HSE06's harmonic mean mass. That analysis is by our own code. There is no spin–orbit coupling, dispersion term, vibrational entropy or narrowing of the gap by vibrations.", "lab_check": {"result": "This kind missed most of the marks that were set before it was compared with measurements. Only its levels passed. The figures are HSE06's, mostly for Si, Ge and GaN, and no gate oxide or silicon nitride was checked.", "levels": "Passed in HSE06 and DD-r²SCAN, and missed in the other two. 55 of 57 were found, and missed by 0.13 eV on average (10% of the gap), and by up to 0.67. DD-r²SCAN's missed by 0.13, HISS's by 0.18 and r²SCAN's by 0.28. Differences within a host missed by 0.14 eV, which is 90% of their mean size, though those over 0.2 eV had the right sign in 93% of pairs. The only three in oxides (Ga₂O₃ and ZnO) were all about 0.4 eV too shallow (34 to 71% of their depth). HSE06's gaps of GaN and AlN are 8% too narrow, and the other hybrids' 5 to 16% too wide. Oxides' gaps may be further off.", "relaxation_energies": "Missed. 20 were too large by 0.17 eV on average (53% of the measured mean), as an offset and not a factor, and the other hybrids' were larger still. In GaN about 0.07 eV of that comes from how the measured ones are defined. Changes within a host were good to 28%, and those over 0.1 eV had the right sign in 96% of pairs. Ten phonon energies were 37% too low, largely as they leave out the ions beyond the cell.", "light": "Missed. All 16 energies were too low, by 0.45 eV on average (17%; DD-r²SCAN's missed by 12% and HISS's by 11%) and by up to 1.3 in ZnO, though changes over 0.2 eV within a host all had the right sign. Ten widths in GaN were within 11% on average, but their order was unreliable.", "cross_sections": "Missed badly. 30 of 44 got a value. The 16 that release under three times their relaxation energy were off by a median factor of 10, and by up to 10⁵. The other 14 were off by a median factor of about 6,000, and by up to 10¹⁰ or more, nearly all too low, as were all 7 at attractive centres.", "barriers": "Missed. The cross-sections' own had a value for only 11, which missed by 0.02 eV on average, or as much as their size. Of the 16 classical barriers on the curves, 8 were under 0.1 eV, and the rest were 0.12 to 2.3 eV. So a high barrier or a small cross-section here doesn't show that the real capture is slow."}, "known_error": "A random sample, of 69 levels of 25 defects, was repeated in HSE06 in a cell about twice as large, at one k-point. In gaps over 2 eV the levels moved by 0.3% of the gap on average, the relaxation energies by 1.5% of their mean and the barriers by 5% of theirs. In narrower gaps those were 1.3%, 7% and 27%, the last mostly in a few cases. Cross-sections typically moved under twofold, but at worst by over 10⁵ (in Ge). By the later, fuller set of those repeats, about one in nine distances between the minima, and one in seven Huang–Rhys factors, moved by 10% or more. Searching 26 crossings in all coordinates changed their barriers by about 20% of their mean, and lowered 5 by over 0.1 eV. In a small cell, VASP's HSE06 repeated 172 sums of the two relaxation energies to 0.3% of their mean in the wider gaps, and to 0.5% in the narrower. In one more it ended in another electronic state, and was 55% higher. A barrier that rests on an extended curve is rough. Searching 61 defects again, with three times the random moves, found a lower state at 7 of their 183 stable charges (4%).", "definitions": "Q is the mass-weighted distance along the straight line from the higher charge's minimum (x = 0) to the lower's (x = 1). A charge's relaxation energy is its energy at the other's structure above its own minimum. Its phonon energy is from the cell's curvature along Q about that minimum, and its Huang–Rhys factor counts the phonons in its relaxation. A barrier on the curves is the least classical energy at which the two states meet, with the carrier at its band's edge. Tunnelling or a crossing off the line can make a real activation energy far lower, and a repulsive centre's field adds to it. Marcus's is (released − λ)²/4λ, for the mean relaxation energy λ, where the two are within twofold. A capture is inverted if it releases more than the final charge's relaxation energy. Light's energies are vertical ones, between the level and that band's edge. They're given where they lie in the gap and both charges keep the carrier on the defect, and don't show that it glows. A width is at half height, for a Gaussian. It takes one vibration along the line for all those in the cell, and so is narrower than they would give wherever soft and stiff ones both take part. A cross-section is for direct capture by many phonons alone, into one final structure, and is the coefficient over √(3kT/m), with the density-of-states mass. It leaves out capture through excited or hydrogen-like states, other vibrations, Auger capture and light, so a real one can be far larger. The carrier is taken to be in its band, though many oxides trap holes by themselves. A host's atom between the sites, with an empty site beside it, has sometimes just swung aside by about 1 Å, with its bonds whole. A small v is a vacancy.", "notes_with_values_in_HSE06_unless_they_name_another_method": ["In this host HSE06 traps a hole with no defect, about 0.24 eV from its band's edge. So a defect binds one only by as much as its level is deeper than that.", "Some of these results are doubtful; see the notes after them."], "band_gap_eV": {"HSE06": 4.21, "DD-r²SCAN": 5.54, "HISS": 5.39, "r²SCAN": 3.02}, "level_above_valence_band_eV": {"HSE06": 1.12, "DD-r²SCAN": 1.93, "HISS": 1.76, "r²SCAN": 0.39}, "distance_between_the_minima_u½Å": {"HSE06": 2.64, "DD-r²SCAN": 2.71, "HISS": 2.75, "r²SCAN": 1.26}, "longest_move_of_an_atom_Å": {"HSE06": 0.21, "DD-r²SCAN": 0.22, "HISS": 0.22, "r²SCAN": 0.08}, "part_of_each_relaxation_energy_from_ions_beyond_the_cell_eV": 0.3, "states": [{"charge": 0, "net_spin_μB": 1, "structure_in_HSE06": "One Si lies on a 4-fold site of Ga, with 4 O at 1.61 to 1.66 Å. One Li lies on a 6-fold site of Ga, with 6 O at 1.97 to 2.24 Å. Those two atoms are 3.46 Å apart.", "relaxation_is_a_rough_one_from_an_extended_curve_in": "r²SCAN", "relaxation_energy_eV": {"HSE06": 0.96, "DD-r²SCAN": 1.34, "HISS": 1.43, "r²SCAN": 0.45}, "phonon_energy_meV": {"HSE06": 33, "DD-r²SCAN": 34, "HISS": 35, "r²SCAN": 29}, "Huang_Rhys_factor": {"HSE06": 24.0, "DD-r²SCAN": 34.0, "HISS": 36.0, "r²SCAN": 8.9}}, {"charge": -1, "net_spin_μB": 0, "structure_in_HSE06": "One Si lies on a 4-fold site of Ga, with 4 O at 1.61 to 1.67 Å. One Li lies on a 6-fold site of Ga, with 6 O at 1.99 to 2.28 Å. Those two atoms are 3.40 Å apart.", "relaxation_energy_eV": {"HSE06": 1.37, "DD-r²SCAN": 1.47, "HISS": 1.53, "r²SCAN": 0.55}, "phonon_energy_meV": {"HSE06": 38, "DD-r²SCAN": 39, "HISS": 40, "r²SCAN": 37}, "Huang_Rhys_factor": {"HSE06": 32.0, "DD-r²SCAN": 34.0, "HISS": 35.0, "r²SCAN": 11.0}}], "electron_capture": {"reaction": "Li_Ga–Si_Ga(0) + e⁻ → Li_Ga–Si_Ga(-1)", "centre": "neutral", "energy_released_eV": {"HSE06": 3.09, "DD-r²SCAN": 3.61, "HISS": 3.63, "r²SCAN": 2.63}, "barrier_rests_on_an_extended_curve_in": "r²SCAN", "Marcus's_barrier_eV": {"HSE06": 0.8, "DD-r²SCAN": 0.87, "HISS": 0.78, "r²SCAN": 2.29}, "emitted_light_eV": {"HSE06": 1.72, "DD-r²SCAN": 2.14, "HISS": 2.1, "r²SCAN": 2.08}, "its_width_at_0_K_eV": {"HSE06": 0.58, "DD-r²SCAN": 0.6, "HISS": 0.61, "r²SCAN": 0.44}, "absorbed_light_that_frees_the_carrier_eV": {"HSE06": 4.05, "DD-r²SCAN": 4.95, "HISS": 5.06}, "direct_multiphonon_cross_section_at_300_K_cm²": {"HSE06": 1.1e-22, "DD-r²SCAN": "under 1e-24", "HISS": "under 1e-24", "r²SCAN": "under 1e-24"}, "in_HSE06": {"coupling_eV_per_u½Å": 0.0072, "coupling_taken_at": "Li_Ga–Si_Ga(0)", "Sommerfeld_factor_at_300_K": 1.0, "coefficient_at_300_K_cm³_per_s": 2.4e-15, "cross_section_cm²": {"150 K": 6.4e-24, "450 K": 1.3e-21}, "its_activation_energy_near_300_K_eV": 0.15}}, "hole_capture": {"reaction": "Li_Ga–Si_Ga(-1) + h⁺ → Li_Ga–Si_Ga(0)", "centre": "attractive", "energy_released_eV": {"HSE06": 1.12, "DD-r²SCAN": 1.93, "HISS": 1.76, "r²SCAN": 0.39}, "barrier_rests_on_an_extended_curve_in": "HSE06, DD-r²SCAN, HISS and r²SCAN", "barrier_on_the_curves_eV": {"HSE06": 0.0, "DD-r²SCAN": 0.09, "HISS": 0.02, "r²SCAN": 0.0}, "Marcus's_barrier_eV": {"HSE06": 0.0, "DD-r²SCAN": 0.05, "HISS": 0.01, "r²SCAN": 0.01}, "emitted_light_eV": {"HSE06": 0.16, "DD-r²SCAN": 0.59, "HISS": 0.33}, "absorbed_light_that_frees_the_carrier_eV": {"HSE06": 2.48, "DD-r²SCAN": 3.4, "HISS": 3.29, "r²SCAN": 0.94}, "doubts_on_the_cross_section": "A value over 1.1e-14 cm² passes what s-wave scattering allows at 300 K, so it only shows that the capture is very fast.", "direct_multiphonon_cross_section_at_300_K_cm²": {"HSE06": 4.8e-13, "DD-r²SCAN": 5.3e-14, "HISS": 2.5e-13, "r²SCAN": 1.4e-13}, "its_range_among_the_hybrids_in_decades": 1.0, "in_HSE06": {"coupling_eV_per_u½Å": 0.023, "coupling_taken_at": "Li_Ga–Si_Ga(0)", "Sommerfeld_factor_at_300_K": 28.0, "coefficient_at_300_K_cm³_per_s": 2.9e-06, "cross_section_cm²": {"150 K": 1.1e-12, "450 K": 2.9e-13}, "its_activation_energy_near_300_K_eV": -0.03}}, "agreement_between_methods": {"the_level_lies": {"in the gap's lower half": "HSE06, DD-r²SCAN, HISS and r²SCAN"}, "the_lower_barrier_on_the_curves_is": {"the hole's": "HSE06, DD-r²SCAN, HISS and r²SCAN"}, "the_electron's_capture_is": {"inverted": "HSE06, DD-r²SCAN, HISS and r²SCAN"}, "the_hole's_capture_is": {"inverted": "HSE06, DD-r²SCAN and HISS", "not inverted": "r²SCAN"}, "range_of_λ_among_the_hybrids_as_percent_of_its_mean": 23}, "atoms_in_HSE06": {"orbital_that_takes_the_carrier": "By Löwdin's projections at x = 0.5 and one k-point, which can make like atoms differ, it has 76% on O8 (mostly p), and 2% on the half of the atoms that is furthest from the defect.", "bonds_and_near_distances_that_change_most_Å_from_0_to_-1": ["O7–Li1 2.063 → 2.280", "O8–Li1 2.188 → 1.991", "Ga1–O8 2.039 → 1.850", "O11–Ga1 2.008 → 2.168", "Ga2–O8 1.901 → 1.781", "Ga2–O12 1.828 → 1.887"], "columns": "atom | place at x = 0, in Å from the defect's middle | move to x = 1, in Å | moments at x = 0 and 1, in μB | Bader charges likewise", "nearest_atoms": ["Si1 | -1.48 0.81 -0.36 | -0.01 0.00 0.00 | 0.00 0.00 | 3.29 3.29", "Li1 | 1.48 -0.81 0.36 | 0.03 0.14 -0.15 | 0.01 0.00 | 0.90 0.90", "O1 | -0.61 -0.52 -0.13 | -0.04 -0.01 0.01 | 0.02 0.00 | -1.53 -1.54", "O2 | -1.91 0.84 -1.96 | -0.01 0.00 0.00 | 0.00 0.00 | -1.54 -1.54", "O3 | -0.57 2.18 -0.10 | -0.03 0.00 0.01 | 0.01 0.00 | -1.51 -1.52", "O4 | -2.70 0.86 0.77 | -0.01 0.00 0.01 | 0.00 0.00 | -1.54 -1.54", "O5 | 1.84 -2.28 -0.90 | 0.01 0.00 -0.01 | 0.00 0.00 | -1.36 -1.36", "O6 | 3.39 -0.69 1.05 | 0.01 -0.01 0.02 | 0.00 0.00 | -1.36 -1.36", "O8 | 1.79 0.90 -0.97 | 0.12 0.01 0.04 | 0.85 0.00 | -0.76 -1.36", "Ga1 | 1.42 2.36 0.41 | 0.06 -0.11 -0.13 | 0.01 0.00 | 2.05 2.04", "Ga2 | 1.28 0.81 -2.79 | 0.06 0.01 0.18 | 0.02 0.00 | 1.98 1.96", "O10 | 4.21 -0.68 -2.08 | 0.03 -0.02 -0.01 | 0.01 0.00 | -1.34 -1.34"]}, "curves_in_HSE06": {"columns": "x | Q in u½Å | the cell's energy in eV above its own minimum, of Li_Ga–Si_Ga(0) | of Li_Ga–Si_Ga(-1). Brackets mark a point that the curve leaves out, as one charge's electrons are changing their state there or before it, and a dash one that wasn't obtained.", "points": ["-1.70 | -4.48 | 2.616 | 6.650", "-1.25 | -3.30 | 1.405 | 4.801", "-0.82 | -2.16 | 0.600 | 3.255", "-0.40 | -1.05 | 0.141 | 2.001", "0.00 | 0.00 | 0.000 | 1.071", "0.25 | 0.66 | 0.056 | 0.620", "0.50 | 1.32 | 0.219 | 0.284", "0.75 | 1.98 | 0.463 | 0.073", "1.00 | 2.64 | (0.662) | 0.000", "1.68 | 4.43 | (1.395) | 0.619", "2.00 | 5.29 | – | 1.420", "2.33 | 6.15 | – | 2.624"]}, "host_crystal": {"primitive_cell_Å": ["0.0000 3.0398 0.0000", "-1.3888 0.0000 5.6410", "6.1283 -1.5199 0.0022"], "supercell_matrix": [[-2, -2, -1], [-4, 1, 0], [1, -1, -2]], "nearest_image_Å": 12.6, "means_over_directions_in_r²SCAN": {"optical_permittivity": 3.78, "static_permittivity": 11.0, "mean_longitudinal_optical_phonon_meV": 80}, "masses_of_one_band_and_valley_in_HSE06": {"electron": {"density_of_states": 0.27, "harmonic_mean": 0.27}, "hole": {"density_of_states": 3.7, "harmonic_mean": 3.6}}}, "notes_on_the_results": {"notes_with_values_in_HSE06_unless_they_name_another_method": ["This Li_Ga–Si_Ga(0) lies 0.25 eV above the lowest that was found at that charge, which lies on site 1 of Ga's 2 kinds (4 O at a mean 1.84 Å in the crystal) and site 1 of Ga's 2 kinds (4 O at a mean 1.84 Å in the crystal). The level between the two charges' lowest states, which needs a change of site, is at 1.37 eV from the valence band's edge.", "In HSE06 the carrier changes its orbital on the defect between the minima. The curves keep to one orbital, so barriers beyond that change are less sure."]}, "run_times": ["HSE06 relaxation and search for lower electronic states in our DFT code, 4 runs (170 atoms): 22 to 46 s each on one H100.", "HSE06 in our DFT code: both charges' relaxations, the points of both curves, and the searches for lower electronic states (170 atoms): 252 s on one H100.", "HSE06 relaxation of the perfect supercell, and band edges in the primitive cell, in our DFT code (170 atoms): 19 s on one H200.", "HSE06 electron–phonon couplings with the band edges in our DFT code (170 atoms): 182 s on one H100.", "DD-r²SCAN in our DFT code: both charges' relaxations, the points of both curves, and the searches for lower electronic states (170 atoms): 329 s on one H100.", "DD-r²SCAN relaxation of the perfect supercell, and band edges in the primitive cell, in our DFT code (170 atoms): 17 s on one H200.", "HISS in our DFT code: both charges' relaxations, the points of both curves, and the searches for lower electronic states (170 atoms): 304 s on one H100.", "HISS relaxation of the perfect supercell, and band edges in the primitive cell, in our DFT code (170 atoms): 51 s on one H200.", "r²SCAN in our DFT code: both charges' relaxations, the points of both curves, and the searches for lower electronic states (170 atoms): 1,238 s on 32 vCPUs (Intel Xeon Platinum 8488C).", "r²SCAN relaxation of the perfect supercell, and band edges in the primitive cell, in our DFT code (170 atoms): 20 s on 32 vCPUs (AMD EPYC)."]}